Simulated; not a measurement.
{"formula": "Pb2BiVO6", "space_group": "Pnma", "property": "relaxed structure and formation energy", "method": {"name": "r²SCAN", "program": "dft", "known_error": "On oxides and halides in our tests, it missed measured formation enthalpies by 0.07 eV per atom and volumes by 1% on average. Its competing phases and elements may have used any of our builds. Put on one zero, their energies agreed within 0.13 meV per atom in nine of ten, but about one magnetic run in fifty ended in another state."}, "notes": ["DFT took every step of the relaxation. No distortion of lower symmetry was looked for, except any that an order of spins or orbitals brings, so the crystal may be unstable against one.", "The values with spin–orbit coupling rest on a further run, with no atom moved. All the others leave it out. In our tests on four compounds of Pb, formation energies lay 0.12 eV per atom below measured enthalpies on average without the coupling, and 0.03 below with it.", "The hull is built from a list of measured and predicted phases of these elements, in the same method. Most of those were relaxed by a learned potential and then loosely by DFT, which in a few left the potential's cell as it was.", "In our tests the cohesive energies of 22 transition metals missed by 0.4 eV per atom on average, and a compound carries its elements' errors in proportion.", "Without spin–orbit coupling, which lowers free atoms of Tl, Pb, Bi and Po, the cohesive energy is too high.", "A label such as Pb1 counts that element's sites, in the structure's order.", "The formation energy is relative to fcc Pb, rhombohedral Bi, bcc V and O₂ molecules.", "With spin–orbit coupling a gap in r²SCAN is usually too narrow, so it needn't be nearer the real one than the gap without."], "caution": "Some of these results are doubtful; see the notes after them.", "structure": {"cell": {"a": 12.168, "b": 5.809, "c": 9.817}, "sites": [["Pb", "4c", 0.1179, 0.25, 0.2095], ["Pb", "4c", 0.0909, 0.25, 0.7826], ["Bi", "4c", 0.4082, 0.25, 0.0166], ["V", "4c", 0.2897, 0.25, 0.5435], ["O", "4c", 0.2475, 0.25, 0.3784], ["O", "4c", 0.4279, 0.25, 0.5655], ["O", "8d", -0.0035, 0.0003, 0.6408], ["O", "8d", 0.2661, 0.5162, 0.1266]], "relaxed_in": "r²SCAN", "before_relaxation": {"source": "a calculated one from the Materials Project", "space_group": "Pnma", "cell": {"a": 12.39, "b": 5.802, "c": 10.091}, "sites": [["Pb", "4c", 0.0986, 0.25, 0.2026], ["Pb", "4c", 0.1257, 0.25, 0.762], ["Bi", "4c", 0.4106, 0.25, 0.0005], ["V", "4c", 0.2927, 0.25, 0.5266], ["O", "4c", 0.2096, 0.25, 0.3893], ["O", "4c", 0.4261, 0.25, 0.4927], ["O", "8d", 0.012, 0.0079, 0.6361], ["O", "8d", 0.2456, 0.5124, 0.1287]]}}, "values": {"formation_energy_eV_per_atom": -1.788, "energy_above_hull_meV_per_atom": 20, "cohesive_energy_eV_per_atom": 4.75, "band_gap_eV": 3.01, "gap_is_direct": false, "least_direct_gap_eV": 3.11, "density_g_per_cm3": 7.37, "volume_Å3_per_atom": 17.35, "magnetic_order": "none", "formation_energy_with_spin_orbit_eV_per_atom": -1.68, "band_gap_with_spin_orbit_eV": 2.68, "least_direct_gap_with_spin_orbit_eV": 2.77, "dimensions_of_bonding": 3, "is_polar": false, "nearest_neighbours_Å": {"V–O": 1.7, "Bi–O": 2.22, "Pb–O": 2.29}, "neighbours": {"Pb1": "5 O (1 at 2.29, 2 at 2.49 and 2 at 2.51 Å)", "Pb2": "5 O (2 at 2.31, 1 at 2.48 and 2 at 2.69 Å)", "Bi": "6 O (2 at 2.22, 2 at 2.38 and 2 at 2.56 Å)", "V": "4 O (2 at 1.70 and 2 at 1.72 Å) [VO₄ tetrahedron, angles 104 to 115°]", "O1 and O2": "1 V at 1.70 Å and 1 Pb at 2.29 to 2.48 Å (V–O–Pb 150 to 154°)", "O3": "2 Bi at 2.22 and 2.38 Å and 2 Pb at 2.31 and 2.49 Å", "O4": "1 V at 1.72 Å, 2 Pb at 2.51 and 2.69 Å and 1 Bi at 2.56 Å"}, "shortest_distances_of_other_pairs_Å": {"Pb–V": 3.37, "Bi–Bi": 3.68, "Pb–Bi": 3.68, "Bi–V": 3.78, "Pb–Pb": 3.86}, "lowest_mixture_of_other_formulas": [{"formula": "Pb4V2O9", "space_group": "Pnma", "share_of_atoms": 0.688, "formation_energy_eV_per_atom": -1.981}, {"formula": "Bi24V2O41", "space_group": "P222", "share_of_atoms": 0.279, "formation_energy_eV_per_atom": -1.446, "structure_is_from": "the Materials Project"}, {"formula": "PbO", "space_group": "P4/nmm", "share_of_atoms": 0.033, "formation_energy_eV_per_atom": -1.248, "structure_is_from": "the Materials Project"}], "energy_above_that_mixture_meV_per_atom": 20}, "measured": ["Measured on VBiPb2O6 (Pc): volume 16.36 Å³/atom (diffraction)."], "notes_on_the_results": {"notes": ["The crystal's relaxation moved far from the starting structure.", "Through its 5 O, Pb1 shares edges with 2 Bi, and corners with 4 Pb (Pb–O–Pb 107 to 126°), 2 Bi and 3 V. Through its 5 O, Pb2 shares edges with 3 Bi and 1 V, and corners with 4 Pb (Pb–O–Pb 107 to 126°) and 1 V. Through its 6 O, Bi shares edges with 5 Pb and 2 Bi, and corners with 2 Pb and 2 V. Through its 4 O, V shares an edge with 1 Pb, and corners with 4 Pb and 2 Bi.", "Started from a learned potential's guess instead, DFT ends with 28 of the 40 atoms over 0.15 Å from the places that are given, by up to 1.04 Å for O, in a cell that is strained by up to 7%. That is 28 meV lower for all 40 atoms together.", "Another structure of this formula, one from the Materials Project in space group P2_1/c, lies 20 meV per atom below the crystal. That structure has a formation energy of −1.808 eV per atom and 16.4 Å³ per atom, and is listed with 80 atoms in its primitive cell. On its own mesh of k-points, that structure's gap is 3.0 eV in r²SCAN.", "No moments survive from a start with parallel spins.", "The band gap is indirect, from the zone-boundary point k = (0, 0.5, 0.5) to Γ. The least direct gap lies at Γ. Here k is in the reciprocal axes of the conventional cell.", "Its band edges weren't searched for again with spin–orbit coupling, so its gap with that may be too wide.", "Without spin–orbit coupling, a wide gap in r²SCAN of an oxide of Bi is typically within about 10% of the measured edge of absorption."]}, "run_times": {"relaxation_and_ground_state": ["The learned potential PET-OMat, first guess at the structure, which DFT may not use (40 atoms): 10 s on 4 vCPUs (Intel Xeon).", "r²SCAN single point, 3 runs (40 atoms): from 17 s (60 k-points) to 27 s (16 k-points, spin-polarised) on 16 vCPUs (Intel Xeon), summing to 62 s.", "r²SCAN single point (40 atoms, 8 k-points): 29 s on 4 vCPUs (Intel Xeon).", "r²SCAN relaxation, 5 runs (40 atoms): from 9 s (16 k-points, 4 steps) to 31 s (16 k-points, 10 steps) on 16 vCPUs, summing to 1.8 min.", "r²SCAN single point with band energies, 2 runs (40 atoms, 16 k-points): 38 s (bands at 15 k-points) and 40 s (bands at 55 k-points) on 16 vCPUs (Intel Xeon).", "r²SCAN+SOC single point with band energies (40 atoms, 8 k-points, bands at 13 k-points): 47 s on 16 vCPUs (Intel Xeon).", "Together these used 81 vCPU-minutes."]}}